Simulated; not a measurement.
{"property": "formation energy and charge levels of a defect in a 2D semiconductor or insulator", "host": "monolayer WS₂ (2H)", "formula": "WS2", "defect": "an interstitial of Ta inside the layer", "symbol": "Ta_i", "series": ["Interstitials in monolayer WS₂, with what is put in changing", "Monolayers with Ta as an interstitial, with the host changing"], "method": "Plane-wave PAW DFT in our DFT code, on a free-standing monolayer that repeats only in its plane, with no symmetry and no vibrations. r²SCAN+rVV10 made 85 rough relaxations in a cell of 48 sites at one k-point, from different sites, remade bonds, random moves and net spins, and from the lowest neutral shapes among 120 relaxations in a learned potential. The search had no starts from the learned potential PET-MAD. In 3,051 other cases its starts gave a neutral form over 0.1 eV (4% of a typical gap) below the other first starts' in 1.0%, and such a form of another defect in 2.4%. That test covered only neutral states. r²SCAN+rVV10 relaxed the lowest few at each charge in the main cell of 108 sites at Γ, and HSE06, which has no dispersion here, relaxed the lowest few of those, and each charge's shape at the next. r²SCAN+rVV10 also tried HSE06's lowest. rev-vdW-DF2 relaxed only r²SCAN+rVV10's lowest, or failing that HSE06's. Each of these three functionals has its own lattice, which is held. Forces were brought under 0.025 eV/Å. The charges from −2 to +2 were tried. The screened hybrid is a single point on HSE06's structure. It is r²SCAN with a share of exact exchange that follows the sheet's calculated screening, from 7% at short range to 100% at long range. Spin–orbit coupling is only in the values that name it, which are single points with any moment along the normal. Each listed charge's lowest state in the main cell was tested by our DFT code's search for lower electronic states. A charged cell is corrected to a lone defect by our own form of the dielectric-slab correction (after Komsa and others, Phys. Rev. X 4, 031044), with r²SCAN+rVV10's static polarisabilities and the far atoms' potentials.", "lab_check_and_known_error": "This kind missed its lab check for levels, sites and ionisation energies, and passed it for the type of doping. The levels were measured by tunnelling in Mo and W dichalcogenides on substrates, while these sheets are free, and are themselves uncertain by 0.1 to 0.35 eV. With spin–orbit shifts added, HSE06's one-electron levels missed 21 measured depths by 0.30 eV on average (14% of the gap, against a mark of 10%), mostly by being shallower, and ordered 87% of clearly different pairs rightly. Its charge transition levels missed 12 by 0.29 eV (15%), the screened hybrid's by 0.27 (14%), and both ordered only 55% rightly. HSE06 had the measured type of doping in 24 of 26 cases, and the site, shape or spin in 10 of 14, some of them measured on thicker crystals, and two hosts' ionisation energies missed by 3% on average. Before doubtful measurements were set aside those were 25 of 29, 10 of 15 and, for three hosts, 6%. No formation energy was checked against a measurement. In r²SCAN+rVV10, and mostly in Mo and W dichalcogenides, a cell about twice as large moved formation energies and levels by 0.02 eV on average (under 1% of the mean energy or gap), though a shallow carrier's can move by 0.2. In that functional VASP repeated 49 formation energies to 0.02 eV on average (0.7% of their mean size), and 99 levels to under 0.01 eV (0.3% of the gap). In 59 cases from across this kind, a search with three times the starts found an HSE06 state that was over 0.1 eV lower (4% of a typical gap) at 10 of 195 charges, by up to 0.85 eV, though at none in a Mo or W dichalcogenide.", "definitions": "A defect counts as named while its guests stay near their sites and no other atom leaves its own by most of a bond. Other defects of the same atoms, such as swaps, weren't searched in full. Charge transition levels are thermodynamic, between the lowest shapes and spins found at each charge, and include the weakly screened energy of charging a sheet in vacuum. Of the band gaps, only the screened hybrid's and G₀W₀'s have that energy too, so a level just beyond another method's edge (a negative depth) can be inside a free sheet's gap. The screened hybrid's depths can be a few tenths of an eV too large, as its gap is mostly wider than G₀W₀'s and lacks spin–orbit coupling. A substrate or a dielectric would narrow the gap, and make donors and acceptors shallower. A carrier spreads over the cell if its mean weight on the outer half of the atoms is over 60% of that on all. A charge that is only such a carrier isn't counted, and a method that doesn't hold a charge has no value for its levels. A defect that is positive at mid-gap acts as a donor, and one that is negative as an acceptor, while a neutral one may still be a deep trap. There two charges are given where a level lies within 0.1 eV, and a neutral defect's spread carrier counts as given up. The screening length is 2π times the in-plane polarisability. One-electron levels are Kohn–Sham eigenvalues above that method's valence band, aligned by the far atoms with no charge correction. They're among the ten bands on either side of the last filled one, less those that spread over the cell. Without spin or spin–orbit coupling each holds two electrons. HSE06's solid reservoirs have r²SCAN+rVV10's cells, which are scaled to its own minimum unless they hold layers, chains or molecules. In a limit that is rich in one of the host's elements, the monolayer sets the other's, and no further compound is considered. A method in which the monolayer is unstable against its elements has no such limits. Heights count from the bent sheet, and nearest atoms are in Å from the defect's middle, with z along the normal. Moments are Hirshfeld's. A small v is a vacancy.", "notes": ["In HSE06 and r²SCAN+rVV10 neutral Ta_i is metastable, since the same atoms are lower as another defect, which is described at the end. No barrier between them was calculated, and no other neutral value is of that form.", "In HSE06 the level to the charge +2 lies well inside the valence band, and isn't listed.", "In r²SCAN+rVV10 the level to the charge -2 lies well inside the conduction band, and isn't listed."], "host_values": {"lattice_constants_Å": {"HSE06": [3.159], "r²SCAN+rVV10": [3.17], "rev-vdW-DF2": [3.173]}, "bonds_in_HSE06_Å": {"W–S": [2.4]}, "band_gap_eV": {"HSE06": 2.36, "screened hybrid": 2.93, "r²SCAN+rVV10": 1.97, "rev-vdW-DF2": 1.86, "r²SCAN+rVV10 with spin–orbit coupling": 1.71, "G₀W₀ from r²SCAN, on HSE06's structure": 2.7}, "valence_band_from_the_vacuum_eV": {"HSE06": -6.11, "screened hybrid": -6.43, "r²SCAN+rVV10": -5.95, "rev-vdW-DF2": -5.93, "r²SCAN+rVV10 with spin–orbit coupling": -5.72}, "static_screening_length_in_r²SCAN+rVV10_Å": 37.7, "formation_energy_eV_per_formula_unit": {"HSE06": -2.74, "r²SCAN+rVV10": -2.55, "rev-vdW-DF2": -2.49}}, "formation_energy_when_neutral_eV": {"caution": "Some of these results are doubtful; see the notes after them.", "from bcc Ta": {"HSE06": 5.37, "r²SCAN+rVV10": 5.32, "rev-vdW-DF2": 5.18}, "notes_on_the_results": {"caution": ["At the charge 0 the same atoms were 2.1 eV lower as another defect, in HSE06, which isn't counted."]}}, "energy_released_as_the_free_neutral_atom_joins_the_sheet_eV": {"HSE06": 2.19, "r²SCAN+rVV10": 2.98, "rev-vdW-DF2": 3.08}, "charge_with_the_Fermi_level_at_mid_gap": {"HSE06": "0", "screened hybrid": "0", "r²SCAN+rVV10": "0", "rev-vdW-DF2": "0"}, "charges_stable_within_the_gap": {"HSE06": [1, 0, -1], "screened hybrid": [1, 0, -1]}, "charge_transition_levels": [{"transition": "(+1/0)", "caution": "Some of these results are doubtful; see the notes after them.", "from_the_vacuum_eV": {"HSE06": -5.59, "screened hybrid": -5.6, "r²SCAN+rVV10": -5.6, "rev-vdW-DF2": -5.7, "r²SCAN+rVV10 with spin–orbit coupling": -5.58}, "above_the_valence_band_eV": {"HSE06": 0.52, "screened hybrid": 0.83, "r²SCAN+rVV10": 0.35, "rev-vdW-DF2": 0.23, "r²SCAN+rVV10 with spin–orbit coupling": 0.14}, "below_the_conduction_band_eV": {"HSE06": 1.84, "screened hybrid": 2.09, "r²SCAN+rVV10": 1.62, "rev-vdW-DF2": 1.64, "r²SCAN+rVV10 with spin–orbit coupling": 1.57}, "notes_on_the_results": {"caution": ["At the charge +1 the same atoms were 1.9 eV lower as another defect, in r²SCAN+rVV10's rough search, which isn't counted. At the charge 0 the same atoms were 2.1 eV lower as another defect, in HSE06, which isn't counted."]}}, {"transition": "(0/-1)", "caution": "Some of these results are doubtful; see the notes after them.", "from_the_vacuum_eV": {"HSE06": -4.59, "screened hybrid": -4.61, "r²SCAN+rVV10": -4.63, "rev-vdW-DF2": -4.73, "r²SCAN+rVV10 with spin–orbit coupling": -4.61}, "above_the_valence_band_eV": {"HSE06": 1.52, "screened hybrid": 1.82, "r²SCAN+rVV10": 1.32, "rev-vdW-DF2": 1.2, "r²SCAN+rVV10 with spin–orbit coupling": 1.12}, "below_the_conduction_band_eV": {"HSE06": 0.84, "screened hybrid": 1.11, "r²SCAN+rVV10": 0.65, "rev-vdW-DF2": 0.66, "r²SCAN+rVV10 with spin–orbit coupling": 0.59}, "notes_on_the_results": {"caution": ["At the charge 0 the same atoms were 2.1 eV lower as another defect, in HSE06, which isn't counted."]}}], "agreement_of_the_methods": "HSE06, r²SCAN+rVV10 and rev-vdW-DF2 agree on the sign of the formation energy from the elements, and span 0.19 eV, or 4% of the largest. HSE06, screened hybrid, r²SCAN+rVV10 and rev-vdW-DF2 agree on its charge at mid-gap. From the vacuum, the 4 functionals' (+1/0) levels span 0.11 eV, or 5% of HSE06's gap. From the vacuum, the 4 functionals' (0/-1) levels span 0.14 eV, or 6% of HSE06's gap.", "states": [{"charge": 1, "method": "HSE06", "net_spin_μB": 2, "structure": "One W lies 1.12 Å along the normal from a site of W, with 3 S at 2.26 Å, 1 Ta at 2.43 Å and 6 W at 3.39 Å. From it, that site's other neighbours are 3 S at 3.71 Å. One Ta lies 1.31 Å along the normal from a site of W, with 3 S at 2.30 Å and 7 W at 2.43 and 3.46 (×6) Å.", "largest_moments_μB": ["W 0.82", "Ta 0.14", "W 0.09", "W 0.09", "W 0.09", "W 0.09", "W 0.09"], "Bader_charges_e": ["W +0.95", "Ta +1.61"], "one_electron_levels_in_the_gap_eV": {"HSE06": ["0.14: up, filled, 57% on W, 39% on S", "0.27 (×2): up, filled, 66% on W, 29% on S", "2.16 (×2): up, empty, 42% on W, 32% on S, 26% on Ta", "0.25: down, filled, 57% on W, 39% on S", "1.14 (×2): down, empty, 55% on W, 29% on S, 15% on Ta"], "r²SCAN+rVV10 with spin–orbit coupling": ["0.08: filled", "0.22: filled", "0.53: empty", "0.62: empty", "1.50: empty", "1.54: empty"]}, "charge_correction_eV": 0.82, "nearest_atoms": ["W 0.00 0.00 -1.09", "Ta 0.00 0.00 1.34", "S 0.00 2.16 -1.75", "S 1.87 -1.08 -1.75", "S -1.87 -1.08 -1.75", "S 0.00 2.24 1.87", "S 1.94 -1.12 1.87", "S -1.94 -1.12 1.87", "W -3.20 -0.02 0.03", "W -1.59 2.78 0.03", "W 1.61 -2.76 0.03", "W 3.20 -0.02 0.03", "W 1.58 2.78 0.03", "W -1.61 -2.76 0.03", "S 3.18 1.83 1.57", "S 3.16 1.83 -1.51", "S -3.18 1.83 1.57", "S 0.00 -3.67 1.57", "S -3.16 1.83 -1.51", "S 0.00 -3.65 -1.51"], "next_states_found": [{"higher_by_eV": {"HSE06": 0.15}, "net_spin_μB": 0, "structure": "One W lies 1.12 Å along the normal and 0.12 Å sideways from a site of W, with 3 S at 2.26 Å, 1 Ta at 2.41 Å and 6 W at 3.30 (×2), 3.41 (×2) and 3.46 (×2) Å. From it, that site's other neighbours are 3 S at 3.66 and 3.74 (×2) Å. One Ta lies 1.29 Å along the normal and 0.14 Å sideways from a site of W, with 3 S at 2.31 Å and 7 W at 2.41, 3.34 (×2), 3.47 (×2) and 3.54 (×2) Å."}]}, {"charge": 0, "method": "HSE06", "net_spin_μB": 1, "structure": "One W lies 1.09 Å along the normal and 0.09 Å sideways from a site of W, with 3 S at 2.27 Å, 1 Ta at 2.37 Å and 6 W at 3.31 (×2), 3.41 (×2) and 3.44 (×2) Å. From it, that site's other neighbours are 3 S at 3.66 and 3.71 (×2) Å. One Ta lies 1.28 Å along the normal and 0.10 Å sideways from a site of W, with 3 S at 2.31 Å and 7 W at 2.37, 3.37 (×2), 3.47 (×2) and 3.51 (×2) Å.", "largest_moments_μB": ["W 0.43", "W 0.09", "W 0.09", "Ta 0.06", "W 0.06", "W 0.06"], "Bader_charges_e": ["W +0.89", "Ta +1.53"], "one_electron_levels_in_the_gap_eV": {"HSE06": ["0.37: up, filled, 58% on W, 39% on S", "0.54 (×2): up, filled, 63% on W, 30% on S, 8% on Ta", "0.44: down, filled, 57% on W, 40% on S", "0.63: down, filled, 60% on W, 29% on S, 11% on Ta", "1.38: down, empty, 57% on W, 29% on S, 15% on Ta"], "r²SCAN+rVV10 with spin–orbit coupling": ["0.21: filled", "0.26: filled", "0.29: filled", "0.44 (×2): filled", "0.78: empty"]}, "nearest_atoms": ["W 0.00 0.00 -1.06", "Ta 0.00 0.00 1.31", "S 1.81 -1.17 -1.76", "S -0.11 2.15 -1.76", "S -1.89 -1.09 -1.71", "S -0.11 2.24 1.89", "S 1.88 -1.22 1.89", "S -1.95 -1.13 1.83", "W -3.26 -0.04 0.03", "W -1.67 -2.80 0.03", "W 3.12 -0.14 0.03", "W 1.43 2.77 0.03", "W -1.68 2.76 0.03", "W 1.54 -2.84 0.04", "S 3.04 1.76 1.55", "S 3.03 1.75 -1.48"]}, {"charge": -1, "method": "HSE06", "net_spin_μB": 0, "structure": "One W lies 1.08 Å along the normal from a site of W, with 3 S at 2.28 Å, 1 Ta at 2.32 Å and 6 W at 3.38 Å. From it, that site's other neighbours are 3 S at 3.68 Å. One Ta lies 1.24 Å along the normal from a site of W, with 7 W at 2.32 and 3.44 (×6) Å and 3 S at 2.33 Å.", "Bader_charges_e": ["W +0.82", "Ta +1.45"], "one_electron_levels_in_the_gap_eV": {"HSE06": ["0.63: filled, 56% on W, 41% on S", "0.89 (×2): filled, 60% on W, 29% on S, 11% on Ta"], "r²SCAN+rVV10 with spin–orbit coupling": ["0.45 (×2): filled", "0.62 (×2): filled", "0.72 (×2): filled"]}, "charge_correction_eV": 0.77, "nearest_atoms": ["W 0.00 0.00 -1.04", "Ta 0.00 0.00 1.28", "S 0.00 2.17 -1.74", "S 1.87 -1.09 -1.74", "S -1.88 -1.08 -1.74", "S 0.00 2.25 1.87", "S 1.95 -1.13 1.86", "S -1.95 -1.13 1.86", "W 3.20 -0.05 0.03", "W 1.56 2.80 0.03", "W -3.21 -0.05 0.03", "W -1.65 -2.75 0.03", "W -1.56 2.80 0.03", "W 1.64 -2.76 0.03", "S 3.16 1.82 1.55", "S 3.14 1.81 -1.50", "S -3.16 1.82 1.56", "S 0.00 -3.65 1.56", "S -3.15 1.82 -1.50", "S 0.00 -3.63 -1.50"]}], "lowest_neutral_shapes_of_the_search": [{"method": "r²SCAN+rVV10, roughly, in the small cell", "above_the_lowest_eV": 0.0, "net_spin_μB": 1, "structure": "One W lies 1.12 Å along the normal and 0.09 Å sideways from a site of W, with 3 S at 2.26 Å, 1 Ta at 2.38 Å and 6 W at 3.32 (×2), 3.41 (×2) and 3.44 (×2) Å. From it, that site's other neighbours are 3 S at 3.69 and 3.72 (×2) Å. One Ta lies 1.26 Å along the normal and 0.10 Å sideways from a site of W, with 3 S at 2.31 Å and 7 W at 2.38, 3.37 (×2), 3.46 (×2) and 3.49 (×2) Å."}, {"method": "r²SCAN+rVV10, roughly, in the small cell", "above_the_lowest_eV": 1.45, "net_spin_μB": 1, "structure": "One W lies 0.97 Å along the normal and 0.82 Å sideways from a site of W, with 5 S at 2.25, 2.31, 2.41, 2.72 and 2.85 Å, 1 Ta at 2.50 Å and 4 W at 2.78 (×2), 3.42 and 3.53 Å. From it, that site's other neighbours are 2 S at 3.56 and 4.41 Å. One Ta lies 1.08 Å along the normal and 0.78 Å sideways from a site of W, with 5 S at 2.31, 2.33, 2.46, 2.59 and 2.81 Å and 5 W at 2.50, 2.81, 2.85, 3.48 and 3.56 Å. The sheet bends by 0.2 Å across the cell."}], "the_same_neutral_atoms_as_another_defect": {"lower_by_eV": {"HSE06": 2.06, "r²SCAN+rVV10": 2.02}, "method": "HSE06", "net_spin_μB": 1, "structure": "One W lies 0.41 Å outwards and 0.87 Å sideways from a site of S, with 3 S at 2.13 and 2.44 (×2) Å, 3 W at 2.61, 3.24 and 3.40 Å and 1 Ta at 2.66 Å. One S lies 2.05 Å outwards and 0.48 Å sideways from a site of S, with 1 W at 2.13 Å. One Ta lies 0.12 Å along the normal and 0.06 Å sideways from a site of W, with 5 S at 2.42 (×2), 2.43, 2.45 and 2.56 Å and 7 W at 2.66, 3.07, 3.12, 3.15 (×2), 3.23 and 3.27 Å. Those two sites are 2.40 Å apart."}, "run_times": ["r²SCAN+rVV10 single point in our DFT code (48 atoms): 13 s on 4 vCPUs (AMD EPYC).", "r²SCAN+rVV10 rough relaxations of the search, up to eight in turn, in our DFT code, 19 runs (49 atoms): 51 to 3,547 s each on 4 vCPUs (AMD EPYC, AMD EPYC 9755, Intel Xeon).", "relaxations with a learned potential, and not DFT (49 atoms): 12 s on one shared H100.", "r²SCAN+rVV10 single point in our DFT code, 6 runs (108 to 109 atoms): 21 to 124 s each on 16 vCPUs (AMD EPYC, AMD EPYC 9755, Intel Xeon 6975P-C).", "r²SCAN+rVV10 relaxation in our DFT code, 9 runs (109 atoms): 103 to 354 s each on 16 vCPUs (AMD EPYC 9755, Intel Xeon 6975P-C).", "HSE06 single point in our DFT code (108 atoms): 15 s on one H200.", "HSE06 relaxation in our DFT code, 10 runs (109 atoms): 13 to 22 s each on one H100.", "r²SCAN+rVV10 search for a lower electronic state in our DFT code, 6 runs (109 atoms): 352 to 1,618 s each on 16 vCPUs (AMD EPYC 9755, Intel Xeon 6975P-C).", "HSE06 search for a lower electronic state in our DFT code, 6 runs (109 atoms): 31 to 90 s each on one H100.", "screened hybrid single point in our DFT code (108 atoms): 20 s on one H200.", "screened hybrid single point with a search for a lower electronic state in our DFT code, 4 runs (109 atoms): 48 to 101 s each on one H100.", "rev-vdW-DF2 single point in our DFT code (108 atoms): 19 s on 16 vCPUs (AMD EPYC).", "rev-vdW-DF2 relaxation with a search for a lower electronic state in our DFT code, 4 runs (109 atoms): 100 to 340 s each on 16 vCPUs (AMD EPYC 9755, Intel Xeon 6975P-C).", "r²SCAN+rVV10 spin–orbit single point in our DFT code (108 atoms): 9 s on one H200.", "r²SCAN+rVV10 spin–orbit single point with a search for a lower electronic state in our DFT code, 4 runs (109 atoms): 21 to 36 s each on one H100."]}